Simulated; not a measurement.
{"formula": "Y2O2Se", "space_group": "P6_3/mmc", "property": "band gap", "method": {"name": "HSE06, without phonons or spin–orbit coupling, but for the values that name the coupling", "program": "dft", "known_error": "In our tests on 150 semiconductors to which it gave 1 to 4 eV, HSE06 missed the measured gap by 0.3 eV on average, and was up to about 1 eV too narrow in ionic ones."}, "notes": ["The change that spin–orbit coupling makes to the gap is from HSE06 made self-consistent with it.", "In our tests on 16 gaps under 4 eV, HSE06 with the coupling was 0.2 eV narrower than measured on average, and it can be 1 eV narrower in an ionic crystal."], "values": {"band_gap_eV": 3.09, "gap_type": "indirect", "valence_top_at": "Γ", "conduction_bottom_at": "K", "least_direct_gap_eV": 3.2, "least_direct_gap_at": "Γ", "band_gap_with_spin_orbit_eV": 2.95, "least_direct_gap_with_spin_orbit_eV": 3.05}, "structure": {"cell": {"a": 3.826, "c": 13.682}, "sites": [["Y", "4f", "1/3", "2/3", 0.1039], ["O", "4f", "1/3", "2/3", 0.5629], ["Se", "2b", 0, 0, 0.25]], "relaxed_in": "r²SCAN", "starting_structure": "a calculated one from the Alexandria database"}, "ground_state": {"method": "r²SCAN", "program": "dft", "energy_above_hull_meV_per_atom": 0, "band_gap_eV": 2.48, "magnetic_order": "none"}, "run_times": {"this_property": ["HSE06 single point (10 atoms, 72 k-points): 15 s on 16 vCPUs (AMD EPYC).", "r²SCAN+SOC single point with band energies (10 atoms, 50 k-points, with a search for the band edges over many further k-points): 8 s on 16 vCPUs (AMD EPYC).", "HSE06+SOC single point (10 atoms, 72 k-points): 94 s on 16 vCPUs (AMD EPYC).", "Together these used 31 vCPU-minutes."]}}